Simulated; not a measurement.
{"step": "SiHI3* → SiHI2* + I*", "face": "ScSi(010)", "about": "Part of a network of reactions for the thermal atomic layer deposition of ScSi on itself. The slab was cut from the crystal at rev-vdW-DF2's lattice (a = 3.975, b = 9.870, c = 3.658 Å), and is 7.6 Å thick, with its lowest 50% of atoms held and Sc and Si outermost. In rev-vdW-DF2 it had the lowest surface energy of 26 endings of 9 low-index faces that aren't polar, each in its smallest cell, at chemical potentials midway between those of the film's equilibria with its two neighbouring solids. In rev-vdW-DF2's tests of this slab with Cl, CO and an adatom, a finer k-mesh than the energies' moved an energy of adsorption by up to 0.01 eV (0.6%), a wider cell (where the site was the same) by 0.007 eV (0.3%), and more held layers by 0.02 eV (1.1%), where the percentages are of those energies' mean size. Its low work function can bring the program's warning of density in the vacuum, but 7.5 Å more vacuum moved the energies of HN(CH₃)₂, CH₃ and Br by at most 0.001 eV (0.1% of their binding).", "method": "Plane-wave PAW DFT in our DFT code. rev-vdW-DF2 made the structures and vibrations, from starts that learned potentials proposed, and r²SCAN+rVV10, optB88-vdW and RPBE are single points on those structures. optB88-vdW is close kin to rev-vdW-DF2, so their agreement shows little, and RPBE has no dispersion, so it binds large fragments too weakly. A star marks what is adsorbed. Each fragment is alone in its cell on a clean face, where a film that grows is crowded and rough. Energies are electronic, with no zero-point energy unless they say so. The slab is Sc32Si32, with its lowest 32 atoms held, in a cell of 1.16 nm² by 25 Å, with a dipole correction. Its k-mesh is 2×2 shifted for structures and 3×3 for energies, which are extrapolated from a Gaussian smearing of 0.2 eV. Each energy had a search for lower electronic states. rev-vdW-DF2's also tested for a magnet, and the other methods have spin only where it found one. Wavenumbers are with the slab held still, so by the reduced mass the stretch of a bond to one of its atoms is too low, by up to about half where that atom is much the lighter. Reactants and products are each at their lowest found, and apart, from runs that aren't among those timed here. For a metal complex that any cycle doses, a whole silane, H2, O2, O3 and N2O, that is only among the forms in which it lands from the gas. Free molecules and solids were relaxed in rev-vdW-DF2 too, in cells and meshes of their own, and each method has one cutoff for them and the slab. Atoms count as bonded within 1.22 times the sum of their covalent radii plus 0.1 Å, and hollows of different stacking aren't told apart.", "search": "The learned potential PET-MAD began 18 scans and 40 guesses with the bonds half made, and refined the lowest, which it also tried at 24 other places. Another learned potential climbed from 32 copies of the lowest tops. DFT tried 3 of the lowest paths, and a lower one may exist. Moves between sites and conformers are taken to be faster than the step. One calculator jumped between all these structures, which is the likely cause of any warning on its trajectory's energy.", "known_errors": ["Against 15 barriers of small molecules on Ru, Rh, Ir and NiAl, derived from measurements (three are those of functionals that match molecular beams, one of them RPBE), the mean absolute error was 0.41 eV (46% of the mean size) in rev-vdW-DF2, 0.50 (55%) in r²SCAN+rVV10, 0.35 (39%) in optB88-vdW and 0.16 (18%) in RPBE. On average rev-vdW-DF2 put the 7 from the gas 0.56 eV (77%) too low, the 5 splittings on the surface 0.29 eV (31%) too low and the 3 recombinations 0.28 eV (22%) too high. In rev-vdW-DF2, 29 differences between them of over 0.2 eV (0.87 on average) were 58% off, and 86% had the right sign. So rev-vdW-DF2 missed our pass mark (0.2 eV and 25%, with differences under 50% off and 85% right in sign). RPBE met it. Trends between faces are barely tested. No measured case had a halogen, a precursor or a large ligand, or was on Mo or a silicide.", "A random 162 steps were searched again on PET-MAD alone, about three times as hard and from another seed. In rev-vdW-DF2 its top was over 0.1 eV lower (about 14% of a typical barrier) in 24, and that much higher in 11. Only 10 of the lower ones were converged saddles that lead to the products, and those were at most 0.5 eV lower.", "As a test of the program alone, VASP made r²SCAN+rVV10 single points on the same structures for 1099 steps of smaller fragments without spin. Its barriers differed from our DFT code's by a mean 0.004 eV (0.6% of their mean size), and by at most 0.03."], "outcome": "On the lowest proposed path DFT found no saddle, and its start relaxed straight to the products. The top is no stationary point: DFT relaxed it with its reacting coordinates held where PET-MAD's path was highest, and with springs on any other bond within the adsorbate that was about to part.", "top_above_the_free_molecule_eV": {"rev-vdW-DF2": -4.2, "r²SCAN+rVV10": -4.3, "optB88-vdW": -4.42, "RPBE": -2.92, "range": "1.50 eV, 38% of their mean size (0.22 eV without RPBE)", "signs": "agree"}, "rates": {"about": "By transition-state theory, at kT/h over the highest in free energy of the top and the two sides, with no tunnelling, diffusion or count of equivalent paths. Where two fragments meet, a constant is per site, and is to be multiplied by both coverages. The adsorbate's atoms vibrate harmonically on a rigid slab, with imaginary modes and those under 50 cm⁻¹ raised to that, which understates the entropy of what is loosely bound.", "°C": [200, 300, 400], "backward": {"rev-vdW-DF2_zero_point_change_to_the_top_eV": 0.0, "rev-vdW-DF2_prefactor_over_the_top_at_300_°C_per_s": "2.5e+12", "log10_rate_constant_per_s": {"rev-vdW-DF2": [8.1, 8.9, 9.4], "r²SCAN+rVV10": [7.6, 8.4, 9.0], "optB88-vdW": [8.4, 9.1, 9.6], "RPBE": [7.2, 8.1, 8.8], "range": [1.2, 1.0, 0.8], "range_without_RPBE": [0.8, 0.7, 0.6]}}}, "in_rev-vdW-DF2": {"apart": {"I*": "I to 2 Sc", "SiHI2*": "I to 1 Sc; Si to 1 Sc; I to 2 Sc"}, "along_the_path": {"top": {"eV_against_the_top_on_the_structures_mesh": 0.0, "parting_Si2–I5_Å": 2.87, "bonded": "I to 2 Sc; Si to 1 Sc; I to 1 Sc (×2)"}, "after": {"eV_against_the_top_on_the_structures_mesh": -0.11, "parting_Si2–I5_Å": 3.59, "bonded": "I to 2 Sc (×2); Si to 1 Sc; I to 1 Sc"}}, "at_the_top": {"bonds_to_the_slab_Å": {"I1–Sc(s)": [2.98, 3.05], "Si2–Sc(s)": [2.71], "I4–Sc(s)": [2.95], "I5–Sc(s)": [3.08]}, "own_bonds_Å": {"Si2–H3": 1.51, "Si2–I4": 2.62, "Si2–I5": 2.87}, "bader_charge_e": -1.49, "bader_charges_e": {"I1": -0.66, "Si2": 0.86, "H3": -0.63, "I4": -0.51, "I5": -0.55}, "work_function_eV": {"clean": 2.93, "with_it": 4.01}, "d_band_centre_of_the_bonded_atoms_when_clean_eV": 1.38, "largest_move_of_a_slab_atom_Å": 0.19, "wavenumbers_cm-1": "38i 27 33 37 49 53 58 82 96 113 172 252 519 634 2043", "structure_Å": "I1 0.00 0.00 2.61; Si2 3.13 -1.83 2.58; H3 3.10 -1.35 4.01; I4 1.68 -3.97 3.04; I5 5.74 -3.00 2.85; Sc(s) -1.28 -1.27 0.15; Sc(s) 1.08 1.28 0.14; Sc(s) 4.08 -1.37 0.08; Sc(s) 1.58 -4.04 0.10; Sc(s) 6.90 -3.97 0.16"}}, "notes": ["SiHI3* has no energy, as it relaxed to SiHI* + 2 I*."], "doubts": ["Some of these results are doubtful; see the notes after them."], "notes_on_the_results": {"doubts": ["On PET-MAD the molecule broke as it landed in 110 of 112 tries, so it probably also has a faster way to split than this one."]}, "run_times": ["a search for a fragment's poses with the learned potential PET-MAD (69 atoms): 804 s on 16 vCPUs (Intel Xeon).", "a search for a step's saddles with the learned potential PET-MAD (69 atoms): 559 s on 16 vCPUs (Intel Xeon).", "rev-vdW-DF2 search for a saddle and its ends in our DFT code, with the learned potential PET-MAD choosing the steps, 2 runs (69 atoms): 735 to 918 s each on 16 vCPUs (AMD EPYC, Intel Xeon).", "rev-vdW-DF2 relaxation of a slab in our DFT code (64 atoms): 66 s on 16 vCPUs (Intel Xeon).", "rev-vdW-DF2 single point on a slab in our DFT code, with a search for lower electronic states, 3 runs (64 to 69 atoms): 26 to 242 s each on 16 vCPUs (AMD EPYC, Intel Xeon).", "r²SCAN+rVV10 single point on a slab in our DFT code, with a search for lower electronic states, 2 runs (64 to 69 atoms): 99 to 143 s each on 16 vCPUs (AMD EPYC).", "optB88-vdW single point on a slab in our DFT code, with a search for lower electronic states, 2 runs (64 to 69 atoms): 34 to 43 s each on 16 vCPUs (AMD EPYC).", "RPBE single point on a slab in our DFT code, with a search for lower electronic states, 2 runs (64 to 69 atoms): 25 to 48 s each on 16 vCPUs (AMD EPYC, Intel Xeon).", "searches for saddles and their ends with a learned potential, and not DFT (69 atoms): 21 s on one shared H100.", "rev-vdW-DF2 force constants of an adsorbate by finite differences in our DFT code (69 atoms): 379 s on 16 vCPUs (AMD EPYC)."]}